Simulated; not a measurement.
{"formula": "Na2FeF5", "space_group": "C2/c", "property": "lattice thermal conductivity", "of": {"temperature_K": 300}, "method": {"name": "the phonons' Boltzmann equation with three-phonon, four-phonon and isotope scattering but none by spins, and wave-like tunnelling between branches, on forces from r²SCAN+U", "program": "The DFT code, phono3py 4.13 and FourPhonon 1.3, with our own scripts for the force constants", "known_error": "In our test of r²SCAN near 300 K on 7 crystals with such strongly damped phonons, it was typically a factor of 1.4 from the measured value, and mostly too low. None of those was a metal or a magnet, or held hydrogen."}, "notes": ["The crystal is taken as perfectly ordered, and any mixing of its elements on one kind of site, as in a solid solution, would usually lower the conductivity, and greatly if their masses differ widely.", "The conductivity is a mean over directions, for the perfect lattice as it is at 0 K, whether or not that survives to this temperature.", "The force constants were fitted to the forces in 86 randomly displaced supercells, with Born charges found by perturbation theory with PBEsol+U, on the crystal as relaxed in that, with a U of 3.5 eV on Fe.", "The forces are those of the antiferromagnetic state that was calculated, at 0 K. Heat that the spins carry is left out, and so is their scattering of phonons. That scattering would lower the lattice's part, above all where the spins are disordered. In our test at 300 K, MnF₂, MnO and MnTe, and NiO and Fe₂O₃ with a U, came out at 0.7 to 1.4 times their measured conductivities, but Cr₂O₃ at 3.4 times.", "The strongest bonds set the cubic forces' share, which says little of a loosely held atom.", "The carriers' medians are weighted by the heat that each mode carries, and that of the free path needn't be the product of the other two. These medians follow whichever modes still carry the heat, so more scattering can raise them.", "Branches are counted from the lowest at each wavevector.", "The phonons' mesh has 378 wavevectors, and a listed mode's share of the heat is that of all its equivalent wavevectors together. The modes nearest Γ also stand for the longer waves that the mesh misses, so their shares, and those of the lowest frequencies, depend on the mesh. The four-phonon rates are sampled at random, so the lifetime and share of a mode that is scattered mostly that way can be far off.", "Tunnelling between branches is in the conductivity, and is left out of the shares of the heat and of the medians.", "An element's sites are numbered in the order in which the structure lists them.", "The heat capacity and the diffusivity too are the vibrations' alone.", "Wavevectors q are in the reciprocal axes of the conventional cell.", "The remaining notes are on the crystal's structure and ground state.", "In our tests on five chlorides and bromides, the gap in r²SCAN with a U was up to 1.5 eV too narrow. We have tested no fluoride, whose gap may be several eV too narrow.", "r²SCAN+U can choose the wrong magnetic order, or give one to a crystal that really has none."], "caution": "Some of these results are doubtful; see the notes after them.", "values": {"conductivity_W_per_m_K": 1.5, "conductivity_by_axis_W_per_m_K": {"a": 1.4, "b": 1.3, "c": 1.9}, "principal_conductivities_W_per_m_K": [1.3, 1.3, 1.9], "isotopically_pure_conductivity_W_per_m_K": 1.5, "conductivity_in_100_nm_grains_W_per_m_K": 1.4, "conductivity_by_axis_within_one_100_nm_grain_W_per_m_K": {"a": 1.2, "b": 1.2, "c": 1.8}, "frequency_below_which_heat_is_carried_in_100_nm_grains_cm-1": {"50%": 52, "90%": 276}, "percent_of_heat_by_the_lowest_three_branches_in_100_nm_grains": 61, "lattice_thermal_diffusivity_mm2_per_s": 0.56, "isochoric_heat_capacity_MJ_per_m3_K": 2.69, "heat_carriers": {"median_free_path_nm": 6.7, "median_speed_km_per_s": 2.2, "median_lifetime_ps": 2.5, "percent_of_heat_capacity_that_carries_half_the_heat": 0.74}, "frequency_below_which_heat_is_carried_cm-1": {"50%": 47, "90%": 263}, "percent_of_heat_by_frequency_cm-1": {"0 to 50": 55, "50 to 100": 18, "100 to 150": 6, "150 to 200": 6, "200 to 250": 5, "250 to 300": 4, "300 to 350": 2, "350 to 400": 1, "over 400": 4}, "percent_of_heat_by_branch": {"1": 20, "2": 32, "3": 14, "4": 3, "5": 2, "6": 2, "7 to 48": 27}, "modes_that_carry_the_most_heat": [{"branch": 2, "at": "q = (0, 0, 1/7)", "equivalent_wavevectors": 2, "frequency_cm-1": 16, "speed_km_per_s": 3.8, "lifetime_ps": 22, "percent_of_heat": 5.6}, {"branch": 3, "at": "q = (0, 0, 1/7)", "equivalent_wavevectors": 2, "frequency_cm-1": 38, "speed_km_per_s": 5.6, "lifetime_ps": 6.6, "percent_of_heat": 3.6}, {"branch": 2, "at": "q = (0, 1/9, 1/7)", "equivalent_wavevectors": 4, "frequency_cm-1": 30, "speed_km_per_s": 3.0, "lifetime_ps": 11, "percent_of_heat": 3.2}, {"branch": 2, "at": "q = (1/3, 1/9, −1/7)", "equivalent_wavevectors": 4, "frequency_cm-1": 35, "speed_km_per_s": 3.1, "lifetime_ps": 6.9, "percent_of_heat": 2.6}, {"branch": 1, "at": "q = (0, 0, 1/7)", "equivalent_wavevectors": 2, "frequency_cm-1": 16, "speed_km_per_s": 2.3, "lifetime_ps": 22, "percent_of_heat": 2.1}, {"branch": 3, "at": "q = (1/3, 0, −1/7)", "equivalent_wavevectors": 2, "frequency_cm-1": 46, "speed_km_per_s": 4.3, "lifetime_ps": 3.8, "percent_of_heat": 1.8}, {"branch": 2, "at": "q = (0, 1/9, 0)", "equivalent_wavevectors": 2, "frequency_cm-1": 17, "speed_km_per_s": 2.4, "lifetime_ps": 17, "percent_of_heat": 1.7}, {"branch": 2, "at": "q = (1/3, 0, 1/7)", "equivalent_wavevectors": 2, "frequency_cm-1": 39, "speed_km_per_s": 4.2, "lifetime_ps": 5.7, "percent_of_heat": 1.6}], "heat_capacity_weighted_anharmonic_linewidth_percent_of_frequency": 7.7, "cubic_forces_at_classical_thermal_displacements_percent_of_harmonic": 22, "four_phonon_percent_of_heat_carrying_phonons_scattering": 26, "tunnelling_percent_of_conductivity": 40}, "structure": {"cell": {"a": 11.516, "b": 5.398, "c": 7.442, "beta": 113.36}, "sites": [["Na", "8f", 0.1393, 0.5006, 0.2575], ["Fe", "4a", 0, 0, 0], ["F", "4e", 0, 0.8475, 0.25], ["F", "8f", 0.0713, 0.3059, 0.4613], ["F", "8f", 0.1647, 0.1358, 0.1354]], "relaxed_in": "r²SCAN+U (U = 2.5 eV on Fe)", "starting_structure": "a calculated one from the Alexandria database"}, "ground_state": {"method": "r²SCAN+U", "program": "dft", "energy_above_hull_meV_per_atom": 11, "magnetic_order": "antiferromagnetic"}, "notes_on_the_results": {"notes": ["The direction of the lowest principal value lies along b.", "The conductivity would be 25% higher without four-phonon scattering, and unchanged in the relaxation-time approximation.", "Our own correction for the longest sound waves, which phono3py's mesh samples poorly, gives 9% of the conductivity.", "The grains' walls are taken to scatter every phonon. The conductivity in grains includes 0.60 W/(m K) of tunnelling, which was calculated again with the walls' scattering added to the modes' widths. The values by axis within one grain include tunnelling.", "Tunnelling isn't calculated again for the mean values without four-phonon scattering and with one isotope of each element, but is held at 0.60 W/(m K).", "By the fitted force constants, the lowest optical mode at Γ is 67 cm⁻¹, with 88% of its kinetic energy on F (54% on F3 and 25% on F1) and 12% on Na; and the lowest mode of the waves that double the cell, at the zone-boundary point q = (1, 0, 0), is 32 cm⁻¹, moving the atoms mostly along c, with 44% of its kinetic energy on F (20% on F2 and 14% on F3), 31% on Fe and 25% on Na. Under 40 cm⁻¹ the fit can be off by tens of cm⁻¹, and can hide a weak instability. A mode can be low because its atoms are heavy, so these shares needn't show which atom is held most loosely.", "At 300 K its phonons are strongly damped. Heat then also shifts their frequencies, which is left out, and can change the value by a third or more.", "A separate calculation of its harmonic spectrum, by frozen waves, found no imaginary mode at its own wavevectors."]}, "run_times": {"this_property": ["Drawing of randomly displaced supercells: 2 s on 4 vCPUs (Intel Xeon).", "r²SCAN+U single point, 34 runs (spin-polarised): from 18 s (48 atoms, 2×2×2 k-mesh) to 4.2 min (80 atoms, 4 k-points) on 4 vCPUs, summing to 34 min.", "r²SCAN+U single point, 44 runs (spin-polarised): from 6 s (64 atoms, 4 k-points) to 32 s (80 atoms, 6 k-points) on 16 vCPUs, summing to 12 min.", "r²SCAN+U single point, 12 runs (80 atoms, spin-polarised): from 4 s (2×2×2 k-mesh) to 4 s (6 k-points) on one H100 GPU, summing to 46 s.", "PBEsol+U single point, 2 runs (16 atoms, spin-polarised): 13 s (60 k-points) and 49 s (200 k-points) on 4 vCPUs (Intel Xeon Platinum 8488C).", "PBEsol+U relaxation (16 atoms, 60 k-points, spin-polarised, 6 steps): 50 s on 4 vCPUs (Intel Xeon 6975P-C).", "PBEsol+U single point with band energies (16 atoms, 200 k-points, bands at 156 k-points, spin-polarised): 68 s on 4 vCPUs (Intel Xeon Platinum 8488C).", "PBEsol+U single point with band energies (16 atoms, 200 k-points, bands at 67 k-points, spin-polarised): 17 s on 16 vCPUs (AMD EPYC).", "PBEsol+U DFPT permittivity and Born charges with their ground state (16 atoms, 72 k-points, further k-points of its own for the field's response, spin-polarised): 2.8 min on 4 vCPUs (Intel Xeon 6975P-C).", "phono3py and FourPhonon, phonon Boltzmann transport with three-phonon scattering and randomly sampled four-phonon processes, after a fit of force constants to given forces (16 atoms, 378 three-phonon q-points): 3.3 min on 16 vCPUs (AMD EPYC).", "Together these used 6.9 vCPU-hours and 46 s of an H100."]}}